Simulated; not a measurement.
{"formula": "Ba3EuBr4F4", "space_group": "P4mm", "property": "band gap", "method": {"name": "HSE06, without phonons or spin–orbit coupling", "program": "our DFT code", "known_error": "In our tests on three rock-salt chalcogenides of divalent europium, HSE06's gap was 1 to 1.5 eV narrower than the measured one, and we have no test on its other compounds."}, "notes": ["The least direct gap is taken within one spin.", "With divalent europium this gap depends on the code: VASP's is usually about 0.3 eV narrower than our DFT code's.", "HSE06 with spin–orbit coupling isn't set up here for magnets.", "The remaining notes are on the crystal's structure and ground state.", "r²SCAN can make the volume of a compound of divalent Eu 5% too small.", "r²SCAN puts europium's filled 4f states too high, so the real gap may be much wider than r²SCAN's.", "r²SCAN+rVV10 can choose the wrong magnetic order, or give one to a crystal that really has none."], "caution": "The crystal's structure or ground state is in some doubt; see the notes after the results.", "structure": {"cell": {"a": 4.42, "c": 14.713}, "sites": [["Ba", "1a", 0, 0, 0], ["Ba", "1a", 0, 0, 0.4862], ["Ba", "1b", 0.5, 0.5, 0.6841], ["Eu", "1b", 0.5, 0.5, 0.1842], ["Br", "1a", 0, 0, 0.2584], ["Br", "1a", 0, 0, 0.7667], ["Br", "1b", 0.5, 0.5, 0.4034], ["Br", "1b", 0.5, 0.5, 0.9187], ["F", "2c", 0.5, 0, 0.0978], ["F", "2c", 0.5, 0, 0.5855]], "relaxed_in": "r²SCAN+rVV10", "starting_structure": "a calculated one, made by putting other elements into a structure from the Materials Project or the Crystallography Open Database and relaxing it with the learned potential PET-OMat"}, "values": {"band_gap_eV": 3.3, "gap_type": "indirect, but nearly direct", "valence_top_at": "M", "conduction_bottom_at": "Γ", "least_direct_gap_eV": 3.32, "least_direct_gap_at": "Γ", "band_gap_with_spin_orbit_eV": null}, "ground_state": {"method": "r²SCAN+rVV10", "program": "our DFT code", "energy_above_hull_meV_per_atom": 12, "band_gap_eV": 1.15, "magnetic_order": "ferromagnetic", "kind_of_order_is_decided_in_this_method": false}, "notes_on_the_results": {"notes": ["Both edges belong to the majority spin.", "The remaining notes are on the crystal's structure and ground state.", "The magnetic order is undecided, since the lowest states are too close to rank with confidence."]}, "run_times": {"this_property": ["Our DFT code, HSE06 single point with band energies (12 atoms, 36 k-points, bands at 3 k-points, spin-polarised): 44 s on 16 vCPUs (Intel Xeon)."]}}